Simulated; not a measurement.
{"series": "Ions by the loss of X from Rh(OH)X, in the gas", "what_changes": "the ligand X", "about": "These values are gathered from the members' own records, and the series may have further members that aren't given here. A pair of members is compared in the methods that have both. The methods disagree on it if two put it in opposite orders, each by more than any stated margin, and it's otherwise too close to tell if one is within that margin. Signs are counted likewise. A percentage is null where the mean size is within the margin. Agreement between methods doesn't show that they're right.", "quantities": [{"quantity": "the threshold at 0 K of dissociative attachment, with the electron on what is lost, in eV", "methods_and_checks": ["A threshold is the least energy that an electron has to bring for the parts at rest, with no barrier or resonance calculated, and a negative one means that the step gives out energy. Single points in PySCF, in a triple-zeta basis with diffuse functions (quadruple zeta for CCSD(T)), on ωB97X-D3(BJ) structures, with a shared spin–orbit shift and, unless the value is vertical, zero-point energy. A member may never have been made. Each ion has the lowest form that any start reached. Other isomers weren't searched for, and may lie lower. Thresholds of attachment aren't checked against measurements."], "members": [{"member": "e⁻ + RhF(OH) → Rh(OH) + F⁻ (X = F)", "ωB97M-V": 0.98, "PBE0-D3(BJ)": 1.14, "r²SCAN-D4": 1.26, "B2GP-PLYP-D3(BJ)": 0.99, "CCSD(T)": 1.09}, {"member": "e⁻ + RhCl(OH) → Rh(OH) + Cl⁻ (X = Cl)", "ωB97M-V": -0.16, "PBE0-D3(BJ)": 0.06, "r²SCAN-D4": 0.15, "B2GP-PLYP-D3(BJ)": -0.05, "CCSD(T)": 0.0}, {"member": "e⁻ + Rh(OH)2 → Rh(OH) + OH⁻ (X = OH, hydroxo)", "ωB97M-V": 1.52, "PBE0-D3(BJ)": 1.73, "r²SCAN-D4": 1.81, "B2GP-PLYP-D3(BJ)": 1.56, "CCSD(T)": 1.61}], "agreement": {"margin": 0.05, "all methods": {"on_each_member's_sign": {"agree": 2, "disagree": 1}, "on_each_pair's_order": {"agree": 3, "disagree": 0}}, "PBE0-D3(BJ) against ωB97M-V": {"on_each_member's_sign": {"agree": 2, "disagree": 1}, "on_each_pair's_order": {"agree": 3, "disagree": 0}, "mean_difference": 0.197, "mean_absolute_difference_as_percent_of_the_mean_size": 22.2, "mean_absolute_difference_in_changes_between_members_as_percent_of_their_mean_size": 3.6}, "r²SCAN-D4 against ωB97M-V": {"on_each_member's_sign": {"agree": 2, "disagree": 1}, "on_each_pair's_order": {"agree": 3, "disagree": 0}, "mean_difference": 0.293, "mean_absolute_difference_as_percent_of_the_mean_size": 33.1, "mean_absolute_difference_in_changes_between_members_as_percent_of_their_mean_size": 1.8}, "B2GP-PLYP-D3(BJ) against ωB97M-V": {"on_each_member's_sign": {"agree": 2, "disagree": 0, "too_close_to_tell": 1}, "on_each_pair's_order": {"agree": 3, "disagree": 0}, "mean_difference": 0.0533, "mean_absolute_difference_as_percent_of_the_mean_size": 6.0, "mean_absolute_difference_in_changes_between_members_as_percent_of_their_mean_size": 6.0}, "CCSD(T) against ωB97M-V": {"on_each_member's_sign": {"agree": 2, "disagree": 0, "too_close_to_tell": 1}, "on_each_pair's_order": {"agree": 3, "disagree": 0}, "mean_difference": 0.12, "mean_absolute_difference_as_percent_of_the_mean_size": 13.5, "mean_absolute_difference_in_changes_between_members_as_percent_of_their_mean_size": 4.2}}}, {"quantity": "the threshold at 0 K of dissociative ionisation, in eV", "methods_and_checks": ["A threshold is the least energy that an electron has to bring for the parts at rest, with no barrier or resonance calculated, and a negative one means that the step gives out energy. Single points in PySCF, in a triple-zeta basis with diffuse functions (quadruple zeta for CCSD(T)), on ωB97X-D3(BJ) structures, with a shared spin–orbit shift and, unless the value is vertical, zero-point energy. A member may never have been made. Each ion has the lowest form that any start reached. Other isomers weren't searched for, and may lie lower. The check that follows covers only the members that are marked as within it. On 16 measured thresholds of dissociative ionisation (of halomethanes, three hydrides and three carbonyls), ωB97M-V is off by a mean of 0.25 eV (2.1%), which passes the limit of 3% that was set beforehand, as do its trends."], "members": [{"member": "e⁻ + RhF(OH) → Rh(OH)⁺ + F + 2 e⁻ (X = F)", "note": "The doublet of Rh(OH)⁺ lies too close to its quartet to be sure of its spin.", "ωB97M-V": 12.73, "PBE0-D3(BJ)": 12.63, "r²SCAN-D4": 12.77, "B2GP-PLYP-D3(BJ)": 12.74, "CCSD(T)": 12.8}, {"member": "e⁻ + RhCl(OH) → Rh(OH)⁺ + Cl + 2 e⁻ (X = Cl)", "note": "The doublet of Rh(OH)⁺ lies too close to its quartet to be sure of its spin.", "ωB97M-V": 11.85, "PBE0-D3(BJ)": 11.86, "r²SCAN-D4": 11.95, "B2GP-PLYP-D3(BJ)": 11.85, "CCSD(T)": 11.9}, {"member": "e⁻ + Rh(OH)2 → Rh(OH)⁺ + OH + 2 e⁻ (X = OH, hydroxo)", "note": "The doublet of Rh(OH)⁺ lies too close to its quartet to be sure of its spin.", "ωB97M-V": 11.64, "PBE0-D3(BJ)": 11.59, "r²SCAN-D4": 11.65, "B2GP-PLYP-D3(BJ)": 11.69, "CCSD(T)": 11.76}], "agreement": {"margin": 0.05, "all methods": {"on_each_member's_sign": {"agree": 3, "disagree": 0}, "on_each_pair's_order": {"agree": 3, "disagree": 0}}, "PBE0-D3(BJ) against ωB97M-V": {"on_each_member's_sign": {"agree": 3, "disagree": 0}, "on_each_pair's_order": {"agree": 3, "disagree": 0}, "mean_difference": -0.0467, "mean_absolute_difference_as_percent_of_the_mean_size": 0.4, "mean_absolute_difference_in_changes_between_members_as_percent_of_their_mean_size": 10.1}, "r²SCAN-D4 against ωB97M-V": {"on_each_member's_sign": {"agree": 3, "disagree": 0}, "on_each_pair's_order": {"agree": 3, "disagree": 0}, "mean_difference": 0.05, "mean_absolute_difference_as_percent_of_the_mean_size": 0.4, "mean_absolute_difference_in_changes_between_members_as_percent_of_their_mean_size": 8.3}, "B2GP-PLYP-D3(BJ) against ωB97M-V": {"on_each_member's_sign": {"agree": 3, "disagree": 0}, "on_each_pair's_order": {"agree": 3, "disagree": 0}, "mean_difference": 0.02, "mean_absolute_difference_as_percent_of_the_mean_size": 0.2, "mean_absolute_difference_in_changes_between_members_as_percent_of_their_mean_size": 4.6}, "CCSD(T) against ωB97M-V": {"on_each_member's_sign": {"agree": 3, "disagree": 0}, "on_each_pair's_order": {"agree": 3, "disagree": 0}, "mean_difference": 0.08, "mean_absolute_difference_as_percent_of_the_mean_size": 0.7, "mean_absolute_difference_in_changes_between_members_as_percent_of_their_mean_size": 6.4}}}, {"quantity": "the threshold at 0 K of dissociative attachment, with the electron on what remains, in eV", "methods_and_checks": ["A threshold is the least energy that an electron has to bring for the parts at rest, with no barrier or resonance calculated, and a negative one means that the step gives out energy. Single points in PySCF, in a triple-zeta basis with diffuse functions (quadruple zeta for CCSD(T)), on ωB97X-D3(BJ) structures, with a shared spin–orbit shift and, unless the value is vertical, zero-point energy. A member may never have been made. Each ion has the lowest form that any start reached. Other isomers weren't searched for, and may lie lower. Thresholds of attachment aren't checked against measurements."], "members": [{"member": "e⁻ + RhF(OH) → Rh(OH)⁻ + F (X = F)", "note": "The methods disagree on the spin of Rh(OH)⁻: the quartet is lower in B2GP-PLYP-D3(BJ), by up to 0.02 eV. The relaxed Rh(OH)⁻ is taken as the doublet in every method. In ωB97M-V, Rh(OH)⁻ is a mixture of spins (⟨S²⟩ is 1.22, against 0.75 for a pure doublet), and no energy is corrected for that.", "ωB97M-V": 3.38, "PBE0-D3(BJ)": 3.36, "r²SCAN-D4": 3.42, "B2GP-PLYP-D3(BJ)": 3.39, "CCSD(T)": 3.32}, {"member": "e⁻ + RhCl(OH) → Rh(OH)⁻ + Cl (X = Cl)", "note": "The methods disagree on the spin of Rh(OH)⁻: the quartet is lower in B2GP-PLYP-D3(BJ), by up to 0.02 eV. The relaxed Rh(OH)⁻ is taken as the doublet in every method. In ωB97M-V, Rh(OH)⁻ is a mixture of spins (⟨S²⟩ is 1.22, against 0.75 for a pure doublet), and no energy is corrected for that.", "ωB97M-V": 2.5, "PBE0-D3(BJ)": 2.58, "r²SCAN-D4": 2.6, "B2GP-PLYP-D3(BJ)": 2.5, "CCSD(T)": 2.41}, {"member": "e⁻ + Rh(OH)2 → Rh(OH)⁻ + OH (X = OH, hydroxo)", "note": "The methods disagree on the spin of Rh(OH)⁻: the quartet is lower in B2GP-PLYP-D3(BJ), by up to 0.02 eV. The relaxed Rh(OH)⁻ is taken as the doublet in every method. In ωB97M-V, Rh(OH)⁻ is a mixture of spins (⟨S²⟩ is 1.22, against 0.75 for a pure doublet), and no energy is corrected for that.", "ωB97M-V": 2.29, "PBE0-D3(BJ)": 2.31, "r²SCAN-D4": 2.3, "B2GP-PLYP-D3(BJ)": 2.34, "CCSD(T)": 2.27}], "agreement": {"margin": 0.05, "all methods": {"on_each_member's_sign": {"agree": 3, "disagree": 0}, "on_each_pair's_order": {"agree": 3, "disagree": 0}}, "PBE0-D3(BJ) against ωB97M-V": {"on_each_member's_sign": {"agree": 3, "disagree": 0}, "on_each_pair's_order": {"agree": 3, "disagree": 0}, "mean_difference": 0.0267, "mean_absolute_difference_as_percent_of_the_mean_size": 1.5, "mean_absolute_difference_in_changes_between_members_as_percent_of_their_mean_size": 9.2}, "r²SCAN-D4 against ωB97M-V": {"on_each_member's_sign": {"agree": 3, "disagree": 0}, "on_each_pair's_order": {"agree": 3, "disagree": 0}, "mean_difference": 0.05, "mean_absolute_difference_as_percent_of_the_mean_size": 1.8, "mean_absolute_difference_in_changes_between_members_as_percent_of_their_mean_size": 8.3}, "B2GP-PLYP-D3(BJ) against ωB97M-V": {"on_each_member's_sign": {"agree": 3, "disagree": 0}, "on_each_pair's_order": {"agree": 3, "disagree": 0}, "mean_difference": 0.02, "mean_absolute_difference_as_percent_of_the_mean_size": 0.7, "mean_absolute_difference_in_changes_between_members_as_percent_of_their_mean_size": 4.6}, "CCSD(T) against ωB97M-V": {"on_each_member's_sign": {"agree": 3, "disagree": 0}, "on_each_pair's_order": {"agree": 3, "disagree": 0}, "mean_difference": -0.0567, "mean_absolute_difference_as_percent_of_the_mean_size": 2.1, "mean_absolute_difference_in_changes_between_members_as_percent_of_their_mean_size": 6.4}}}]}